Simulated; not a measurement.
{"material": "amorphous Pr₀.₇Ba₀.₃O₀.₈₂N₀.₃₅ on GaN", "family": "amorphous insulators on GaN and silicon carbide", "design": {"channel": "GaN", "host": "Pr", "guest": "Ba", "share": 0.3, "nitrogen": 0.3}, "what": "one periodic stack of amorphous Pr₀.₇Ba₀.₃O₀.₈₂N₀.₃₅ and GaN(0001), with two interfaces", "formula": "Ba14Ga120Pr33H18N139O44", "method": "Quenched from the melt with the learned potential PET-MAD, and partly relaxed in r²SCAN (our DFT code) with the channel's inner planes held. The barriers use this stack's line-up, HSE06 edges for the channel, and dielectric-dependent PBE0 edges for the vibrating glass. The channel is two mirrored halves, whose backs are capped with hydrogen and face each other across a gap.", "check_against_measurements": {"summary": "Barriers for holes were compared with 18 photoemission values from three groups, mostly of simple oxides on GaN. A change of insulator within one group's values was 0.63 eV off, against 1.03 eV for predicting no change, but among the metal oxides alone it was hardly better than predicting no change. Barriers for electrons failed the same check (1.6 eV off, no better than no change), and oxynitrides, the interface's own dipole and the other properties are unchecked.", "properties": {"barrier for holes": {"bar": "missed, with an error in a change of 0.63 eV, where 0.5 was allowed and predicting no change gives 1.03", "least_change_taken_as_resolved": "0.65 eV"}}, "failed": {"barrier for electrons": "an error in a change of 1.63 eV, against a bar of 0.50 and 1.60 for predicting no change"}}, "known_limit": "Against 12 measured cases on GaN and SiC, ten of this method's conduction edges were within about 0.8 eV, as often high as low. MgO's was about 3 eV too low, and that of an oxide of Al and Ti 1.5 eV too high. So a change in the barrier for electrons between insulators was no better than predicting none. Where our DFT code holds a lanthanide's 4f shell in the core, it uses pslibrary's PAW files with an added f projector. That projector was set by agreement with VASP, so a repeat in VASP isn't wholly independent.", "caveats": ["The learned potential treated Pr as La. DFT has Pr with its 4f shell in the core, so the edges leave out any 4f levels.", "By our own rule, a cell is partly crystallised if its cations' strongest Bragg peak is over half a perfect crystal's. Glassy ones have 0.15 to 0.4 of it, and some lie between.", "The hybrid's gaps of these glasses can miss those of real films by about 2 eV either way. Silica's is 9.9 eV against a measured 8.9 (Afanas'ev and Stesmans, 2000), and MgO's barriers on GaN are 2.3 eV for holes and 0.1 for electrons, against a measured 1.2 and 2.8 (Supardan and colleagues, 2019)."], "quench_ps": 13.8, "partly_crystallised": false, "strongest_bragg_peak_of_the_cations": 0.331, "barriers_ev": {"electrons": -0.41, "holes": -0.245}, "r2scan_gap_at_one_k_point_ev": 0.04, "largest_force_left_ev_angstrom": 0.746, "structure_from_learned_potential": {"lattice_angstrom": [[9.567, 5.524, 0.0], [-9.567, 5.524, 0.0], [0.0, 0.0, 53.435]], "sites_fractional": [["Ga", 0.9862, 0.4841, 0.5247], ["Ga", 0.1645, 0.8304, 0.5255], ["Ga", 0.0002, 0.0139, 0.526], ["Ga", 0.1716, 0.335, 0.5146], ["Ga", 0.3345, 0.6605, 0.5267], ["Ga", 0.3385, 0.1635, 0.5169], ["Ga", 0.5012, 0.4903, 0.526], ["Ga", 0.6673, 0.8438, 0.5253], ["Ga", 0.5014, 0.0051, 0.5273], ["Ga", 0.6933, 0.3335, 0.5247], ["Ga", 0.8357, 0.6752, 0.5296], ["Ga", 0.8353, 0.1832, 0.5241], ["N", 0.1618, 0.6575, 0.5154], ["N", 0.3321, 0.9939, 0.5124], ["N", 0.1728, 0.1678, 0.5116], ["N", 0.3414, 0.4999, 0.5126], ["N", 0.4946, 0.8335, 0.5143], ["N", 0.512, 0.3297, 0.5142], ["N", 0.6639, 0.6683, 0.5156], ["N", 0.8348, 0.0109, 0.5135], ["N", 0.6623, 0.1605, 0.5109], ["N", 0.8363, 0.5128, 0.5126], ["N", 0.0004, 0.8423, 0.515], ["N", 0.0066, 0.3344, 0.5103], ["Ga", 0.166, 0.665, 0.4773], ["Ga", 0.3338, 0.9961, 0.4755], ["Ga", 0.1651, 0.1635, 0.474], ["Ga", 0.338, 0.5043, 0.4752], ["Ga", 0.4998, 0.8342, 0.4772], ["Ga", 0.5045, 0.3357, 0.4758], ["Ga", 0.6681, 0.6679, 0.4777], ["Ga", 0.833, 0.0013, 0.4766], ["Ga", 0.665, 0.1651, 0.4754], ["Ga", 0.8337, 0.503, 0.4763], ["Ga", 0.9991, 0.8333, 0.4775], ["Ga", 0.9976, 0.3333, 0.4741], ["N", 0.0, 0.5, 0.4645], ["N", 0.1667, 0.8333, 0.4645], ["N", 0.0, 0.0, 0.4645], ["N", 0.1667, 0.3333, 0.4645], ["N", 0.3333, 0.6667, 0.4645], ["N", 0.3333, 0.1667, 0.4645], ["N", 0.5, 0.5, 0.4645], ["N", 0.6667, 0.8333, 0.4645], ["N", 0.5, 0.0, 0.4645], ["N", 0.6667, 0.3333, 0.4645], ["N", 0.8333, 0.6667, 0.4645], ["N", 0.8333, 0.1667, 0.4645], ["Ga", 0.0, 0.5, 0.4279], ["Ga", 0.1667, 0.8333, 0.4279], ["Ga", 0.0, 0.0, 0.4279], ["Ga", 0.1667, 0.3333, 0.4279], ["Ga", 0.3333, 0.6667, 0.4279], ["Ga", 0.3333, 0.1667, 0.4279], ["Ga", 0.5, 0.5, 0.4279], ["Ga", 0.6667, 0.8333, 0.4279], ["Ga", 0.5, 0.0, 0.4279], ["Ga", 0.6667, 0.3333, 0.4279], ["Ga", 0.8333, 0.6667, 0.4279], ["Ga", 0.8333, 0.1667, 0.4279], ["N", 0.1667, 0.6667, 0.4159], ["N", 0.3333, 1.0, 0.4159], ["N", 0.1667, 0.1667, 0.4159], ["N", 0.3333, 0.5, 0.4159], ["N", 0.5, 0.8333, 0.4159], ["N", 0.5, 0.3333, 0.4159], ["N", 0.6667, 0.6667, 0.4159], ["N", 0.8333, 1.0, 0.4159], ["N", 0.6667, 0.1667, 0.4159], ["N", 0.8333, 0.5, 0.4159], ["N", 0.0, 0.8333, 0.4159], ["N", 1.0, 0.3333, 0.4159], ["Ga", 0.1667, 0.6667, 0.3793], ["Ga", 0.3333, 1.0, 0.3793], ["Ga", 0.1667, 0.1667, 0.3793], ["Ga", 0.3333, 0.5, 0.3793], ["Ga", 0.5, 0.8333, 0.3793], ["Ga", 0.5, 0.3333, 0.3793], ["Ga", 0.6667, 0.6667, 0.3793], ["Ga", 0.8333, 1.0, 0.3793], ["Ga", 0.6667, 0.1667, 0.3793], ["Ga", 0.8333, 0.5, 0.3793], ["Ga", 0.0, 0.8333, 0.3793], ["Ga", 1.0, 0.3333, 0.3793], ["N", 0.0, 0.5, 0.3673], ["N", 0.1667, 0.8333, 0.3673], ["N", 0.0, 0.0, 0.3673], ["N", 0.1667, 0.3333, 0.3673], ["N", 0.3333, 0.6667, 0.3673], ["N", 0.3333, 0.1667, 0.3673], ["N", 0.5, 0.5, 0.3673], ["N", 0.6667, 0.8333, 0.3673], ["N", 0.5, 0.0, 0.3673], ["N", 0.6667, 0.3333, 0.3673], ["N", 0.8333, 0.6667, 0.3673], ["N", 0.8333, 0.1667, 0.3673], ["Ga", 0.0, 0.5, 0.3307], ["Ga", 0.1667, 0.8333, 0.3307], ["Ga", 0.0, 0.0, 0.3307], ["Ga", 0.1667, 0.3333, 0.3307], ["Ga", 0.3333, 0.6667, 0.3307], ["Ga", 0.3333, 0.1667, 0.3307], ["Ga", 0.5, 0.5, 0.3307], ["Ga", 0.6667, 0.8333, 0.3307], ["Ga", 0.5, 0.0, 0.3307], ["Ga", 0.6667, 0.3333, 0.3307], ["Ga", 0.8333, 0.6667, 0.3307], ["Ga", 0.8333, 0.1667, 0.3307], ["N", 0.1667, 0.6667, 0.3187], ["N", 0.3333, 1.0, 0.3187], ["N", 0.1667, 0.1667, 0.3187], ["N", 0.3333, 0.5, 0.3187], ["N", 0.5, 0.8333, 0.3187], ["N", 0.5, 0.3333, 0.3187], ["N", 0.6667, 0.6667, 0.3187], ["N", 0.8333, 1.0, 0.3187], ["N", 0.6667, 0.1667, 0.3187], ["N", 0.8333, 0.5, 0.3187], ["N", 0.0, 0.8333, 0.3187], ["N", 1.0, 0.3333, 0.3187], ["H", 0.3333, 1.0, 0.2996], ["H", 0.1667, 0.1667, 0.2996], ["H", 0.3333, 0.5, 0.2996], ["H", 0.5, 0.8333, 0.2996], ["H", 0.6667, 0.6667, 0.2996], ["H", 0.6667, 0.1667, 0.2996], ["H", 0.8333, 0.5, 0.2996], ["H", 0.0, 0.8333, 0.2996], ["H", 1.0, 0.3333, 0.2996], ["Ga", 0.0015, 0.5162, 0.0014], ["Ga", 0.1527, 0.816, 0.0004], ["Ga", 0.9957, 0.0014, 0.9977], ["Ga", 0.1663, 0.3377, 0.997], ["Ga", 0.3392, 0.6629, 0.0074], ["Ga", 0.3216, 0.1471, 0.9968], ["Ga", 0.5055, 0.4868, 0.9978], ["Ga", 0.6541, 0.8201, 0.9967], ["Ga", 0.5015, 0.9996, 0.0018], ["Ga", 0.6612, 0.3283, 0.009], ["Ga", 0.8488, 0.6647, 0.0002], ["Ga", 0.8356, 0.1762, 0.9993], ["N", 0.1743, 0.6651, 0.0143], ["N", 0.3256, 0.9857, 0.0117], ["N", 0.1633, 0.1681, 0.0098], ["N", 0.3402, 0.4949, 0.0107], ["N", 0.5023, 0.8328, 0.0133], ["N", 0.4884, 0.3174, 0.0125], ["N", 0.6721, 0.6608, 0.0094], ["N", 0.8253, 0.9982, 0.0091], ["N", 0.6679, 0.1649, 0.0136], ["N", 0.8278, 0.4947, 0.0142], ["N", 1.0, 0.8399, 0.0124], ["N", 0.0034, 0.3439, 0.0108], ["Ga", 0.1671, 0.6674, 0.0505], ["Ga", 0.3319, 0.9987, 0.0483], ["Ga", 0.166, 0.1664, 0.0473], ["Ga", 0.3335, 0.4963, 0.0489], ["Ga", 0.5023, 0.8349, 0.0498], ["Ga", 0.4955, 0.3312, 0.0494], ["Ga", 0.6675, 0.6664, 0.0474], ["Ga", 0.8324, 0.9991, 0.0472], ["Ga", 0.6675, 0.1646, 0.0503], ["Ga", 0.8342, 0.5013, 0.0507], ["Ga", 0.0003, 0.8356, 0.0489], ["Ga", 0.0011, 0.3346, 0.0481], ["N", 0.0, 0.5, 0.0606], ["N", 0.1667, 0.8333, 0.0606], ["N", 0.0, 0.0, 0.0606], ["N", 0.1667, 0.3333, 0.0606], ["N", 0.3333, 0.6667, 0.0606], ["N", 0.3333, 0.1667, 0.0606], ["N", 0.5, 0.5, 0.0606], ["N", 0.6667, 0.8333, 0.0606], ["N", 0.5, 0.0, 0.0606], ["N", 0.6667, 0.3333, 0.0606], ["N", 0.8333, 0.6667, 0.0606], ["N", 0.8333, 0.1667, 0.0606], ["Ga", 0.0, 0.5, 0.0972], ["Ga", 0.1667, 0.8333, 0.0972], ["Ga", 0.0, 0.0, 0.0972], ["Ga", 0.1667, 0.3333, 0.0972], ["Ga", 0.3333, 0.6667, 0.0972], ["Ga", 0.3333, 0.1667, 0.0972], ["Ga", 0.5, 0.5, 0.0972], ["Ga", 0.6667, 0.8333, 0.0972], ["Ga", 0.5, 0.0, 0.0972], ["Ga", 0.6667, 0.3333, 0.0972], ["Ga", 0.8333, 0.6667, 0.0972], ["Ga", 0.8333, 0.1667, 0.0972], ["N", 0.1667, 0.6667, 0.1092], ["N", 0.3333, 1.0, 0.1092], ["N", 0.1667, 0.1667, 0.1092], ["N", 0.3333, 0.5, 0.1092], ["N", 0.5, 0.8333, 0.1092], ["N", 0.5, 0.3333, 0.1092], ["N", 0.6667, 0.6667, 0.1092], ["N", 0.8333, 1.0, 0.1092], ["N", 0.6667, 0.1667, 0.1092], ["N", 0.8333, 0.5, 0.1092], ["N", 0.0, 0.8333, 0.1092], ["N", 1.0, 0.3333, 0.1092], ["Ga", 0.1667, 0.6667, 0.1458], ["Ga", 0.3333, 1.0, 0.1458], ["Ga", 0.1667, 0.1667, 0.1458], ["Ga", 0.3333, 0.5, 0.1458], ["Ga", 0.5, 0.8333, 0.1458], ["Ga", 0.5, 0.3333, 0.1458], ["Ga", 0.6667, 0.6667, 0.1458], ["Ga", 0.8333, 1.0, 0.1458], ["Ga", 0.6667, 0.1667, 0.1458], ["Ga", 0.8333, 0.5, 0.1458], ["Ga", 0.0, 0.8333, 0.1458], ["Ga", 1.0, 0.3333, 0.1458], ["N", 0.0, 0.5, 0.1578], ["N", 0.1667, 0.8333, 0.1578], ["N", 0.0, 0.0, 0.1578], ["N", 0.1667, 0.3333, 0.1578], ["N", 0.3333, 0.6667, 0.1578], ["N", 0.3333, 0.1667, 0.1578], ["N", 0.5, 0.5, 0.1578], ["N", 0.6667, 0.8333, 0.1578], ["N", 0.5, 0.0, 0.1578], ["N", 0.6667, 0.3333, 0.1578], ["N", 0.8333, 0.6667, 0.1578], ["N", 0.8333, 0.1667, 0.1578], ["Ga", 0.0, 0.5, 0.1944], ["Ga", 0.1667, 0.8333, 0.1944], ["Ga", 0.0, 0.0, 0.1944], ["Ga", 0.1667, 0.3333, 0.1944], ["Ga", 0.3333, 0.6667, 0.1944], ["Ga", 0.3333, 0.1667, 0.1944], ["Ga", 0.5, 0.5, 0.1944], ["Ga", 0.6667, 0.8333, 0.1944], ["Ga", 0.5, 0.0, 0.1944], ["Ga", 0.6667, 0.3333, 0.1944], ["Ga", 0.8333, 0.6667, 0.1944], ["Ga", 0.8333, 0.1667, 0.1944], ["N", 0.1667, 0.6667, 0.2064], ["N", 0.3333, 1.0, 0.2064], ["N", 0.1667, 0.1667, 0.2064], ["N", 0.3333, 0.5, 0.2064], ["N", 0.5, 0.8333, 0.2064], ["N", 0.5, 0.3333, 0.2064], ["N", 0.6667, 0.6667, 0.2064], ["N", 0.8333, 1.0, 0.2064], ["N", 0.6667, 0.1667, 0.2064], ["N", 0.8333, 0.5, 0.2064], ["N", 0.0, 0.8333, 0.2064], ["N", 1.0, 0.3333, 0.2064], ["H", 0.3333, 1.0, 0.2255], ["H", 0.1667, 0.1667, 0.2255], ["H", 0.3333, 0.5, 0.2255], ["H", 0.5, 0.8333, 0.2255], ["H", 0.6667, 0.6667, 0.2255], ["H", 0.6667, 0.1667, 0.2255], ["H", 0.8333, 0.5, 0.2255], ["H", 0.0, 0.8333, 0.2255], ["H", 1.0, 0.3333, 0.2255], ["O", 0.0937, 0.3575, 0.6916], ["Pr", 0.328, 0.3677, 0.6897], ["Pr", 0.9913, 0.4191, 0.9433], ["Pr", 0.3254, 0.0477, 0.8893], ["Ba", 0.2153, 0.3441, 0.5797], ["Ba", 0.1697, 0.1527, 0.8153], ["O", 0.1461, 0.682, 0.6069], ["Ba", 0.9282, 0.5868, 0.7642], ["O", 0.9795, 0.991, 0.9621], ["O", 0.961, 0.128, 0.6522], ["O", 0.4757, 0.4012, 0.7231], ["Pr", 0.5489, 0.0785, 0.6418], ["Pr", 0.9977, 0.8013, 0.9399], ["O", 0.3147, 0.9955, 0.6486], ["O", 0.782, 0.4818, 0.8034], ["O", 0.6766, 0.8746, 0.5598], ["N", 0.1661, 0.0098, 0.7763], ["O", 0.8919, 0.0703, 0.8001], ["N", 0.8426, 0.3281, 0.5493], ["O", 0.1209, 0.9829, 0.9103], ["Pr", 0.2029, 0.1383, 0.6396], ["O", 0.6695, 0.8388, 0.8485], ["O", 0.8097, 0.5858, 0.8593], ["N", 0.5636, 0.9133, 0.6142], ["Pr", 0.5458, 0.8614, 0.8863], ["N", 0.4375, 0.0951, 0.7396], ["N", 0.424, 0.6209, 0.6947], ["O", 0.1638, 0.3598, 0.9624], ["N", 0.5769, 0.7741, 0.7582], ["O", 0.1857, 0.8478, 0.5597], ["Ba", 0.7969, 0.8587, 0.6432], ["O", 0.3429, 0.6293, 0.5609], ["O", 0.1896, 0.0005, 0.8492], ["Ba", 0.6094, 0.2249, 0.7888], ["O", 0.5181, 0.4407, 0.9649], ["O", 0.1815, 0.8011, 0.6948], ["Ba", 0.1798, 0.5998, 0.8852], ["O", 0.7618, 0.209, 0.8424], ["N", 0.5967, 0.6963, 0.7747], ["N", 0.6601, 0.2793, 0.6113], ["Pr", 0.495, 0.2364, 0.5795], ["O", 0.3985, 0.6854, 0.9144], ["O", 0.3598, 0.8663, 0.8652], ["Pr", 0.0489, 0.9139, 0.5809], ["Pr", 0.3353, 0.2491, 0.7573], ["Pr", 0.6222, 0.6639, 0.5782], ["Pr", 0.8176, 0.2135, 0.8886], ["O", 0.5412, 0.0235, 0.968], ["N", 0.7759, 0.7037, 0.9196], ["Pr", 0.6587, 0.4563, 0.6411], ["O", 0.0263, 0.0816, 0.5588], ["Pr", 0.1166, 0.758, 0.6446], ["N", 0.1713, 0.1094, 0.6915], ["Pr", 0.3894, 0.8383, 0.9462], ["O", 0.8711, 0.0785, 0.7371], ["O", 0.176, 0.5924, 0.6597], ["Ba", 0.8871, 0.9084, 0.7665], ["Pr", 0.5418, 0.2097, 0.9449], ["O", 0.5853, 0.102, 0.6846], ["Pr", 0.3482, 0.8112, 0.5831], ["O", 0.0352, 0.3566, 0.9048], ["Pr", 0.7105, 0.0676, 0.5823], ["Pr", 0.7776, 0.9968, 0.9459], ["N", 0.8731, 0.6218, 0.6601], ["Pr", 0.2115, 0.6086, 0.7054], ["Ba", 0.9, 0.8775, 0.8766], ["Pr", 0.7708, 0.5169, 0.9006], ["Ba", 0.6723, 0.3371, 0.7143], ["Pr", 0.3345, 0.6162, 0.7785], ["O", 0.4459, 0.3131, 0.7952], ["O", 0.1224, 0.6124, 0.8315], ["Ba", 0.4097, 0.6436, 0.6425], ["O", 0.792, 0.8463, 0.6944], ["N", 0.8363, 0.6868, 0.5653], ["Ba", 0.973, 0.2755, 0.7661], ["O", 0.4491, 0.3106, 0.6612], ["O", 0.7686, 0.3289, 0.9215], ["Pr", 0.6874, 0.9925, 0.8211], ["O", 0.0322, 0.9144, 0.6245], ["O", 0.2114, 0.3722, 0.6291], ["N", 0.479, 0.998, 0.9151], ["N", 0.0055, 0.6551, 0.9756], ["Pr", 0.8875, 0.4656, 0.8366], ["O", 0.8423, 0.2135, 0.9651], ["O", 0.4169, 0.2566, 0.9132], ["Pr", 0.0303, 0.3647, 0.6498], ["Pr", 0.3399, 0.0382, 0.6956], ["Pr", 0.296, 0.9096, 0.7643], ["Ba", 0.9058, 0.5157, 0.5858], ["Pr", 0.2054, 0.1922, 0.9394], ["O", 0.0078, 0.6218, 0.9142], ["Pr", 0.9475, 0.758, 0.696], ["O", 0.2355, 0.3842, 0.7727], ["O", 0.2779, 0.16, 0.5964], ["O", 0.475, 0.4381, 0.5604], ["Pr", 0.541, 0.6031, 0.9369], ["Pr", 0.9616, 0.1017, 0.6968], ["O", 0.6159, 0.6123, 0.6204], ["Ba", 0.6107, 0.5613, 0.8152], ["O", 0.7892, 0.3356, 0.7536], ["N", 0.5887, 0.7882, 0.9626], ["N", 0.7802, 0.0088, 0.9013], ["N", 0.1965, 0.6511, 0.7517], ["Ba", 0.6121, 0.9767, 0.7256], ["N", 0.5136, 0.0457, 0.5623], ["O", 0.4494, 0.9326, 0.8016], ["Pr", 0.6074, 0.6524, 0.7215], ["N", 0.3104, 0.1035, 0.9625], ["O", 0.8094, 0.6202, 0.7268], ["Pr", 0.2536, 0.8548, 0.8294]]}, "structure_after_r2scan": {"lattice_angstrom": [[9.567, 5.524, 0.0], [-9.567, 5.524, 0.0], [0.0, 0.0, 53.435]], "sites_fractional": [["Ga", 0.986, 0.4841, 0.5246], ["Ga", 0.1666, 0.8327, 0.5249], ["Ga", 0.0008, 0.0144, 0.5266], ["Ga", 0.1711, 0.3328, 0.5146], ["Ga", 0.3335, 0.6605, 0.5269], ["Ga", 0.332, 0.1597, 0.5286], ["Ga", 0.5017, 0.4883, 0.5261], ["Ga", 0.6659, 0.8466, 0.526], ["Ga", 0.4962, 0.0074, 0.5271], ["Ga", 0.6881, 0.3338, 0.5244], ["Ga", 0.8362, 0.6771, 0.5297], ["Ga", 0.8354, 0.1845, 0.5243], ["N", 0.1619, 0.6569, 0.515], ["N", 0.3303, 0.9964, 0.5123], ["N", 0.1701, 0.1658, 0.5117], ["N", 0.3411, 0.5, 0.5129], ["N", 0.4936, 0.8343, 0.5144], ["N", 0.5122, 0.3309, 0.514], ["N", 0.6637, 0.6708, 0.516], ["N", 0.834, 0.0112, 0.5139], ["N", 0.6626, 0.1611, 0.5111], ["N", 0.8369, 0.5131, 0.5128], ["N", 0.9994, 0.8416, 0.5148], ["N", 0.0064, 0.3351, 0.5102], ["Ga", 0.1661, 0.6656, 0.4775], ["Ga", 0.334, 0.0001, 0.4768], ["Ga", 0.1673, 0.1621, 0.4755], ["Ga", 0.3383, 0.5042, 0.4756], ["Ga", 0.4993, 0.835, 0.4776], ["Ga", 0.5015, 0.3318, 0.4775], ["Ga", 0.6673, 0.6675, 0.4782], ["Ga", 0.8336, 0.0017, 0.4771], ["Ga", 0.6644, 0.165, 0.4757], ["Ga", 0.8329, 0.5027, 0.4766], ["Ga", 0.9992, 0.8338, 0.4778], ["Ga", 0.9979, 0.3333, 0.4743], ["N", 0.0, 0.5, 0.4645], ["N", 0.1667, 0.8333, 0.4645], ["N", 0.0, 0.0, 0.4645], ["N", 0.1667, 0.3333, 0.4645], ["N", 0.3333, 0.6667, 0.4645], ["N", 0.3333, 0.1667, 0.4645], ["N", 0.5, 0.5, 0.4645], ["N", 0.6667, 0.8333, 0.4645], ["N", 0.5, 0.0, 0.4645], ["N", 0.6667, 0.3333, 0.4645], ["N", 0.8333, 0.6667, 0.4645], ["N", 0.8333, 0.1667, 0.4645], ["Ga", 0.0, 0.5, 0.4279], ["Ga", 0.1667, 0.8333, 0.4279], ["Ga", 0.0, 0.0, 0.4279], ["Ga", 0.1667, 0.3333, 0.4279], ["Ga", 0.3333, 0.6667, 0.4279], ["Ga", 0.3333, 0.1667, 0.4279], ["Ga", 0.5, 0.5, 0.4279], ["Ga", 0.6667, 0.8333, 0.4279], ["Ga", 0.5, 0.0, 0.4279], ["Ga", 0.6667, 0.3333, 0.4279], ["Ga", 0.8333, 0.6667, 0.4279], ["Ga", 0.8333, 0.1667, 0.4279], ["N", 0.1667, 0.6667, 0.4159], ["N", 0.3333, 1.0, 0.4159], ["N", 0.1667, 0.1667, 0.4159], ["N", 0.3333, 0.5, 0.4159], ["N", 0.5, 0.8333, 0.4159], ["N", 0.5, 0.3333, 0.4159], ["N", 0.6667, 0.6667, 0.4159], ["N", 0.8333, 1.0, 0.4159], ["N", 0.6667, 0.1667, 0.4159], ["N", 0.8333, 0.5, 0.4159], ["N", 0.0, 0.8333, 0.4159], ["N", 1.0, 0.3333, 0.4159], ["Ga", 0.1667, 0.6667, 0.3793], ["Ga", 0.3333, 1.0, 0.3793], ["Ga", 0.1667, 0.1667, 0.3793], ["Ga", 0.3333, 0.5, 0.3793], ["Ga", 0.5, 0.8333, 0.3793], ["Ga", 0.5, 0.3333, 0.3793], ["Ga", 0.6667, 0.6667, 0.3793], ["Ga", 0.8333, 1.0, 0.3793], ["Ga", 0.6667, 0.1667, 0.3793], ["Ga", 0.8333, 0.5, 0.3793], ["Ga", 0.0, 0.8333, 0.3793], ["Ga", 1.0, 0.3333, 0.3793], ["N", 0.0, 0.5, 0.3673], ["N", 0.1667, 0.8333, 0.3673], ["N", 0.0, 0.0, 0.3673], ["N", 0.1667, 0.3333, 0.3673], ["N", 0.3333, 0.6667, 0.3673], ["N", 0.3333, 0.1667, 0.3673], ["N", 0.5, 0.5, 0.3673], ["N", 0.6667, 0.8333, 0.3673], ["N", 0.5, 0.0, 0.3673], ["N", 0.6667, 0.3333, 0.3673], ["N", 0.8333, 0.6667, 0.3673], ["N", 0.8333, 0.1667, 0.3673], ["Ga", 0.0, 0.5, 0.3307], ["Ga", 0.1667, 0.8333, 0.3307], ["Ga", 0.0, 0.0, 0.3307], ["Ga", 0.1667, 0.3333, 0.3307], ["Ga", 0.3333, 0.6667, 0.3307], ["Ga", 0.3333, 0.1667, 0.3307], ["Ga", 0.5, 0.5, 0.3307], ["Ga", 0.6667, 0.8333, 0.3307], ["Ga", 0.5, 0.0, 0.3307], ["Ga", 0.6667, 0.3333, 0.3307], ["Ga", 0.8333, 0.6667, 0.3307], ["Ga", 0.8333, 0.1667, 0.3307], ["N", 0.1667, 0.6667, 0.3187], ["N", 0.3333, 1.0, 0.3187], ["N", 0.1667, 0.1667, 0.3187], ["N", 0.3333, 0.5, 0.3187], ["N", 0.5, 0.8333, 0.3187], ["N", 0.5, 0.3333, 0.3187], ["N", 0.6667, 0.6667, 0.3187], ["N", 0.8333, 1.0, 0.3187], ["N", 0.6667, 0.1667, 0.3187], ["N", 0.8333, 0.5, 0.3187], ["N", 0.0, 0.8333, 0.3187], ["N", 1.0, 0.3333, 0.3187], ["H", 0.3333, 1.0, 0.2996], ["H", 0.1667, 0.1667, 0.2996], ["H", 0.3333, 0.5, 0.2996], ["H", 0.5, 0.8333, 0.2996], ["H", 0.6667, 0.6667, 0.2996], ["H", 0.6667, 0.1667, 0.2996], ["H", 0.8333, 0.5, 0.2996], ["H", 0.0, 0.8333, 0.2996], ["H", 1.0, 0.3333, 0.2996], ["Ga", 0.0006, 0.5171, 0.0016], ["Ga", 0.1539, 0.8143, 0.0008], ["Ga", 0.9998, 0.0011, 0.9983], ["Ga", 0.1654, 0.3356, 0.9969], ["Ga", 0.3264, 0.6611, 0.9987], ["Ga", 0.3265, 0.1502, 0.9968], ["Ga", 0.4974, 0.4884, 0.9973], ["Ga", 0.6561, 0.8221, 0.9964], ["Ga", 0.4978, 0.9943, 0.0013], ["Ga", 0.6596, 0.3279, 0.0086], ["Ga", 0.848, 0.6638, 0.9993], ["Ga", 0.8332, 0.1762, 0.9988], ["N", 0.1699, 0.664, 0.0152], ["N", 0.3261, 0.9868, 0.0118], ["N", 0.1653, 0.1677, 0.0102], ["N", 0.335, 0.4964, 0.0105], ["N", 0.4986, 0.8269, 0.0121], ["N", 0.4897, 0.3219, 0.0122], ["N", 0.6705, 0.6603, 0.009], ["N", 0.8281, 0.0001, 0.0088], ["N", 0.6651, 0.1635, 0.0131], ["N", 0.8257, 0.4937, 0.0142], ["N", 0.9992, 0.8378, 0.0124], ["N", 0.001, 0.342, 0.0106], ["Ga", 0.1685, 0.6673, 0.0502], ["Ga", 0.3319, 0.9983, 0.0482], ["Ga", 0.1666, 0.1671, 0.0472], ["Ga", 0.333, 0.4996, 0.0474], ["Ga", 0.4994, 0.8313, 0.0482], ["Ga", 0.4953, 0.3321, 0.049], ["Ga", 0.6673, 0.6661, 0.0469], ["Ga", 0.8321, 0.999, 0.0469], ["Ga", 0.6669, 0.1641, 0.0497], ["Ga", 0.8343, 0.5013, 0.0504], ["Ga", 0.0004, 0.835, 0.0487], ["Ga", 0.0014, 0.335, 0.0477], ["N", 0.0, 0.5, 0.0606], ["N", 0.1667, 0.8333, 0.0606], ["N", 0.0, 0.0, 0.0606], ["N", 0.1667, 0.3333, 0.0606], ["N", 0.3333, 0.6667, 0.0606], ["N", 0.3333, 0.1667, 0.0606], ["N", 0.5, 0.5, 0.0606], ["N", 0.6667, 0.8333, 0.0606], ["N", 0.5, 0.0, 0.0606], ["N", 0.6667, 0.3333, 0.0606], ["N", 0.8333, 0.6667, 0.0606], ["N", 0.8333, 0.1667, 0.0606], ["Ga", 0.0, 0.5, 0.0972], ["Ga", 0.1667, 0.8333, 0.0972], ["Ga", 0.0, 0.0, 0.0972], ["Ga", 0.1667, 0.3333, 0.0972], ["Ga", 0.3333, 0.6667, 0.0972], ["Ga", 0.3333, 0.1667, 0.0972], ["Ga", 0.5, 0.5, 0.0972], ["Ga", 0.6667, 0.8333, 0.0972], ["Ga", 0.5, 0.0, 0.0972], ["Ga", 0.6667, 0.3333, 0.0972], ["Ga", 0.8333, 0.6667, 0.0972], ["Ga", 0.8333, 0.1667, 0.0972], ["N", 0.1667, 0.6667, 0.1092], ["N", 0.3333, 1.0, 0.1092], ["N", 0.1667, 0.1667, 0.1092], ["N", 0.3333, 0.5, 0.1092], ["N", 0.5, 0.8333, 0.1092], ["N", 0.5, 0.3333, 0.1092], ["N", 0.6667, 0.6667, 0.1092], ["N", 0.8333, 1.0, 0.1092], ["N", 0.6667, 0.1667, 0.1092], ["N", 0.8333, 0.5, 0.1092], ["N", 0.0, 0.8333, 0.1092], ["N", 1.0, 0.3333, 0.1092], ["Ga", 0.1667, 0.6667, 0.1458], ["Ga", 0.3333, 1.0, 0.1458], ["Ga", 0.1667, 0.1667, 0.1458], ["Ga", 0.3333, 0.5, 0.1458], ["Ga", 0.5, 0.8333, 0.1458], ["Ga", 0.5, 0.3333, 0.1458], ["Ga", 0.6667, 0.6667, 0.1458], ["Ga", 0.8333, 1.0, 0.1458], ["Ga", 0.6667, 0.1667, 0.1458], ["Ga", 0.8333, 0.5, 0.1458], ["Ga", 0.0, 0.8333, 0.1458], ["Ga", 1.0, 0.3333, 0.1458], ["N", 0.0, 0.5, 0.1578], ["N", 0.1667, 0.8333, 0.1578], ["N", 0.0, 0.0, 0.1578], ["N", 0.1667, 0.3333, 0.1578], ["N", 0.3333, 0.6667, 0.1578], ["N", 0.3333, 0.1667, 0.1578], ["N", 0.5, 0.5, 0.1578], ["N", 0.6667, 0.8333, 0.1578], ["N", 0.5, 0.0, 0.1578], ["N", 0.6667, 0.3333, 0.1578], ["N", 0.8333, 0.6667, 0.1578], ["N", 0.8333, 0.1667, 0.1578], ["Ga", 0.0, 0.5, 0.1944], ["Ga", 0.1667, 0.8333, 0.1944], ["Ga", 0.0, 0.0, 0.1944], ["Ga", 0.1667, 0.3333, 0.1944], ["Ga", 0.3333, 0.6667, 0.1944], ["Ga", 0.3333, 0.1667, 0.1944], ["Ga", 0.5, 0.5, 0.1944], ["Ga", 0.6667, 0.8333, 0.1944], ["Ga", 0.5, 0.0, 0.1944], ["Ga", 0.6667, 0.3333, 0.1944], ["Ga", 0.8333, 0.6667, 0.1944], ["Ga", 0.8333, 0.1667, 0.1944], ["N", 0.1667, 0.6667, 0.2064], ["N", 0.3333, 1.0, 0.2064], ["N", 0.1667, 0.1667, 0.2064], ["N", 0.3333, 0.5, 0.2064], ["N", 0.5, 0.8333, 0.2064], ["N", 0.5, 0.3333, 0.2064], ["N", 0.6667, 0.6667, 0.2064], ["N", 0.8333, 1.0, 0.2064], ["N", 0.6667, 0.1667, 0.2064], ["N", 0.8333, 0.5, 0.2064], ["N", 0.0, 0.8333, 0.2064], ["N", 1.0, 0.3333, 0.2064], ["H", 0.3333, 1.0, 0.2255], ["H", 0.1667, 0.1667, 0.2255], ["H", 0.3333, 0.5, 0.2255], ["H", 0.5, 0.8333, 0.2255], ["H", 0.6667, 0.6667, 0.2255], ["H", 0.6667, 0.1667, 0.2255], ["H", 0.8333, 0.5, 0.2255], ["H", 0.0, 0.8333, 0.2255], ["H", 1.0, 0.3333, 0.2255], ["O", 0.091, 0.3647, 0.6915], ["Pr", 0.329, 0.3755, 0.6895], ["Pr", 0.0059, 0.4192, 0.9433], ["Pr", 0.3353, 0.0483, 0.8874], ["Ba", 0.2084, 0.3286, 0.5785], ["Ba", 0.1614, 0.1432, 0.8149], ["O", 0.1402, 0.7122, 0.6064], ["Ba", 0.9216, 0.5635, 0.7594], ["O", 0.9972, 0.9904, 0.9629], ["O", 0.958, 0.1279, 0.6534], ["O", 0.4627, 0.4193, 0.7248], ["Pr", 0.5394, 0.0909, 0.6416], ["Pr", 0.0351, 0.817, 0.941], ["O", 0.3032, 0.0014, 0.6498], ["O", 0.7944, 0.4838, 0.8007], ["O", 0.6692, 0.879, 0.5603], ["N", 0.1632, 0.005, 0.7774], ["O", 0.8826, 0.0511, 0.8006], ["N", 0.8438, 0.3265, 0.5498], ["O", 0.1368, 0.9958, 0.9098], ["Pr", 0.1813, 0.1318, 0.6403], ["O", 0.6636, 0.8144, 0.8479], ["O", 0.8, 0.5549, 0.8572], ["N", 0.5524, 0.9236, 0.6152], ["Pr", 0.562, 0.8668, 0.8851], ["N", 0.4297, 0.0998, 0.7388], ["N", 0.4165, 0.6272, 0.6914], ["O", 0.1502, 0.3393, 0.962], ["N", 0.5815, 0.7428, 0.7608], ["O", 0.1791, 0.8345, 0.5589], ["Ba", 0.7793, 0.8709, 0.6436], ["O", 0.34, 0.6316, 0.5613], ["O", 0.1894, 0.9902, 0.8487], ["Ba", 0.6009, 0.2229, 0.7879], ["O", 0.4961, 0.4458, 0.9639], ["O", 0.1684, 0.8058, 0.6951], ["Ba", 0.2108, 0.5911, 0.8844], ["O", 0.7772, 0.2068, 0.8423], ["N", 0.5995, 0.7419, 0.7847], ["N", 0.6599, 0.29, 0.6123], ["Pr", 0.4824, 0.2395, 0.5797], ["O", 0.4414, 0.6791, 0.9117], ["O", 0.4099, 0.8991, 0.859], ["Pr", 0.0539, 0.9094, 0.5817], ["Pr", 0.3283, 0.2454, 0.7573], ["Pr", 0.6231, 0.6695, 0.5781], ["Pr", 0.8256, 0.2178, 0.8875], ["O", 0.5393, 0.0147, 0.9679], ["N", 0.8201, 0.715, 0.919], ["Pr", 0.6563, 0.4668, 0.6407], ["O", 0.019, 0.0704, 0.56], ["Pr", 0.1077, 0.7663, 0.6453], ["N", 0.1719, 0.1187, 0.6918], ["Pr", 0.4208, 0.8186, 0.9457], ["O", 0.8848, 0.0822, 0.7395], ["O", 0.1659, 0.5989, 0.6582], ["Ba", 0.8866, 0.8966, 0.766], ["Pr", 0.55, 0.1856, 0.941], ["O", 0.5864, 0.1107, 0.6849], ["Pr", 0.3466, 0.8164, 0.5827], ["O", 0.0432, 0.3593, 0.9032], ["Pr", 0.7003, 0.0756, 0.5828], ["Pr", 0.8139, 0.0098, 0.9456], ["N", 0.8636, 0.6205, 0.6623], ["Pr", 0.2064, 0.6132, 0.703], ["Ba", 0.9213, 0.8952, 0.8778], ["Pr", 0.8363, 0.5426, 0.8997], ["Ba", 0.6524, 0.3542, 0.7103], ["Pr", 0.332, 0.5981, 0.7746], ["O", 0.4496, 0.3234, 0.795], ["O", 0.1304, 0.6112, 0.8374], ["Ba", 0.3991, 0.6508, 0.6405], ["O", 0.7916, 0.8632, 0.6941], ["N", 0.8379, 0.6896, 0.5656], ["Ba", 0.9573, 0.2622, 0.7705], ["O", 0.4769, 0.3236, 0.6673], ["O", 0.7799, 0.3367, 0.9203], ["Pr", 0.6686, 0.9599, 0.8191], ["O", 0.0149, 0.9138, 0.6253], ["O", 0.2083, 0.3688, 0.6305], ["N", 0.4777, 0.9883, 0.9133], ["N", 0.9995, 0.6508, 0.9755], ["Pr", 0.894, 0.4542, 0.8343], ["O", 0.8372, 0.2137, 0.9644], ["O", 0.428, 0.2511, 0.9107], ["Pr", 0.0259, 0.3647, 0.6501], ["Pr", 0.3331, 0.0395, 0.6952], ["Pr", 0.2906, 0.9055, 0.7627], ["Ba", 0.9067, 0.5182, 0.5858], ["Pr", 0.2383, 0.2081, 0.9386], ["O", 0.0636, 0.6401, 0.9152], ["Pr", 0.9359, 0.7635, 0.6965], ["O", 0.215, 0.3639, 0.7731], ["O", 0.2715, 0.1556, 0.5988], ["O", 0.4821, 0.4476, 0.5613], ["Pr", 0.5869, 0.6177, 0.9355], ["Pr", 0.9668, 0.1129, 0.6979], ["O", 0.6085, 0.6208, 0.6202], ["Ba", 0.6281, 0.5655, 0.8199], ["O", 0.7693, 0.3049, 0.7489], ["N", 0.6232, 0.8023, 0.9606], ["N", 0.7927, 0.0138, 0.9009], ["N", 0.1959, 0.6523, 0.7504], ["Ba", 0.6379, 0.0376, 0.7268], ["N", 0.5055, 0.0476, 0.5624], ["O", 0.4421, 0.9296, 0.7978], ["Pr", 0.5986, 0.6712, 0.7192], ["N", 0.3281, 0.1132, 0.9629], ["O", 0.7933, 0.6277, 0.7274], ["Pr", 0.26, 0.8507, 0.8287]]}, "definitions": "The barrier for holes is the channel's valence edge less the insulator's, and that for electrons is the insulator's conduction edge less the channel's. By our own rule, the glass's valence edge passes over one filled level for every 20 anions, which in oxides usually puts it 0.2 to 0.7 eV under the highest, and with nitrogen can put it further. Its conduction edge passes over up to as many empty levels that are spread over fewer than ten atoms.", "run_times": ["r²SCAN and HSE06 on the channel's crystal in our DFT code (4 atoms): 11 s on 16 vCPUs (Intel Xeon).", "melt, quench and vibrations of the glass with PET-MAD, 6 runs (87 atoms): 2,075 to 2,627 s each on 4 vCPUs (AMD EPYC).", "r²SCAN relaxation of the glass in our DFT code, 6 runs (87 atoms): 172 to 889 s each on 16 vCPUs (AMD EPYC).", "levels of the glass in our DFT code, once with HSE06 and twice with dielectric-dependent PBE0, 6 runs (87 atoms): 322 to 869 s each on 16 vCPUs (AMD EPYC, Intel Xeon).", "melt and quench of the insulator on the channel with PET-MAD, 10 runs (278 atoms): 1,157 to 2,460 s each on 16 vCPUs (AMD EPYC).", "r²SCAN relaxation of the stack in our DFT code, 10 runs (368 atoms): 766 to 3,175 s each on 16 vCPUs (AMD EPYC, Intel Xeon)."]}